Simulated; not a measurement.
{"formula": "Ta4Nb3Mo4", "space_group": "C2/m", "property": "optical response and colour of a metal", "method": {"name": "r²SCAN", "program": "dft", "known_error": "In our tests on 21 metals, its reflectance near 633 nm missed the measured one by 4 percentage points in the median, but by 19 to 28 in copper, TiN and AuAl₂, and in an earlier test by 38 in VN."}, "notes": ["The spectrum is that of independent particles, without local fields or spin–orbit coupling. The free electrons' damping isn't calculated, but taken as 0.1 eV. The transitions between bands are smeared by 0.1 eV, and their lifetimes, which would smooth peaks and dips, are left out.", "A reflectance is a flat surface's at normal incidence, and the colour is that of its mirror reflection in daylight. They and ε are means over polarisations. The film is free-standing and has that mean ε, and the sunlight is AM1.5G. The sphere is far smaller than the wavelength, and a value for a range is a mean over photon energy.", "The lowest plasmon is taken as the first energy at which ε₁ rises through zero with an ε₂ under 2, or under 5 if that zero is sharp. The strongest peak of energy loss can lie far higher. Over 8 eV ε₁ often grazes zero, so the plasmon can be many eV wide, and another zero could have counted. Its energy hasn't been tested against measurement."], "structure": {"cell": {"a": 28.843, "b": 4.511, "c": 2.891, "beta": 94.02}, "sites": [["Ta", "4i", 0.0901, 0, 0.707], ["Ta", "4i", 0.273, 0, 0.2061], ["Nb", "2a", 0, 0, 0], ["Nb", "4i", 0.3638, 0, 0.8912], ["Mo", "4i", 0.1817, 0, 0.4469], ["Mo", "4i", 0.4549, 0, 0.6398]], "relaxed_in": "r²SCAN", "starting_structure": "a calculated one from the Alexandria database"}, "values": {"unscreened_plasma_energy_of_free_electrons_eV": 5.95, "least_unscreened_plasma_energy_over_polarisations_eV": 5.62, "polarisation_of_plasmon_and_onset": "in the direction in which the crystal conducts best", "lowest_plasmon_eV": 10.63, "interband_onset_eV": null, "reflectance_percent": {"450 nm": 56, "550 nm": 59, "633 nm": 60, "650 nm": 60}, "permittivity_at_633_nm": {"ε1": -4.0, "ε2": 24}, "interband_ε2": {"0.5 eV": 86, "0.75 eV": 53, "1 eV": 37, "1.25 eV": 27, "1.5 eV": 27, "2 eV": 24, "3 eV": 20, "5 eV": 19}, "plasmonic_quality_−ε1/ε2_at_633_nm": 0.16, "colour_CIELAB": {"L*": 81, "a*": -1, "b*": 2, "C*": 2}, "sunlight_absorbed_by_an_opaque_piece_percent": 33, "daylight_through_a_10_nm_film_percent": 18, "width_of_hyperbolic_range_eV": 0.0, "absorption_of_a_small_sphere_in_water_um2_per_um3": {"400 to 700 nm": 12, "700 to 1350 nm": 4.1}, "mean_interband_ε2_from_800_to_2500_nm": 41}, "ground_state": {"method": "r²SCAN", "program": "dft", "energy_above_hull_meV_per_atom": 58, "magnetic_order": "none"}, "notes_on_the_results": {"notes": ["The free electrons' plasma energy is 5.95 eV (6.4 at 3° from c, 5.8 along b and 5.6 nearly perpendicular to the bc plane). The plasmon is given for light polarised in the direction in which the crystal conducts best. That polarisation's ε₁ first rises through zero at 2.15 eV, but with an ε₂ of 22 that is too damped to count as a plasmon. The lowest zero that is sharp, or has little loss, is the plasmon at 10.63 eV.", "For light polarised in the direction in which the crystal conducts best, the ε₂ of the transitions between bands is already over 1 at 0.3 eV, the lowest energy that is looked at, so no onset is given. A clear window, in which it stays under 1 just above the plasmon, is looked for only where the plasmon lies under 5 eV.", "At 633 nm, depending on the polarisation, the reflectance runs from 57 to 62%, a contrast of 5 points.", "The absorption of a small sphere of it in water has no strong, clear peak between 0.5 and 5 eV, but rises to 28 μm² per μm³ by 5 eV. The sphere's plasmon needs ε₁ near −3.5 and a small ε₂.", "From 3.79 eV to 4.53 eV, ε₁ is negative for one polarisation and positive for another, and that is the widest of several such stretches. But to count as hyperbolic it has to be larger in size than ε₂ in both, and no such range is 0.05 eV wide. Within that stretch it comes nearest at 4.00 eV, where ε is −1.0 + 15i nearly perpendicular to the ab plane and 0.64 + 17i along b."]}, "run_times": {"this_property": ["r²SCAN single point with independent-particle optics (11 atoms, 320 k-points, 160-point k-mesh for the optics, 188 bands, k·p interpolation between the k-points): 60 s on 16 vCPUs (AMD EPYC)."]}}